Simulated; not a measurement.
{"formula": "Ti5Bi4", "space_group": "I4/m", "property": "Bader charges", "method": {"name": "r²SCAN, with Bader's analysis of the density", "program": "our DFT code", "known_error": "In our tests on over 100 crystals, our DFT code's and VASP's mean charges of an element differed by 0.01 e in the median, and by about 0.3 e at most, in perchlorates, where our DFT code's match a calculation with all the electrons."}, "notes": ["Sites are numbered by element in the order of the structure's list, and are given only where an element's atoms differ by 0.05 e or more.", "A Bader charge is not an oxidation state: in a salt it's usually smaller, and in an alloy it also counts how the atoms share the space.", "Our own script averages the atoms' charges, and gives any maximum of the density on a bond between two like atoms of a non-metal or metalloid to those atoms.", "Electrons between the atoms, as in an electride, count as an atom's unless the density has a maximum there.", "The values leave out spin–orbit coupling.", "The remaining notes are on the crystal's structure and ground state.", "r²SCAN can give a metal moments that are too large, or that the real one lacks, and can choose the wrong order."], "values": {"mean_charges_e": {"Ti": 0.96, "Bi": -1.2}, "charges_of_unlike_sites_e": {"Ti1": 0.73, "Ti2": 1.02}, "mean_basin_volumes_Å3": {"Ti": 13.9, "Bi": 36.5}}, "structure": {"cell": {"a": 10.535, "c": 3.886}, "sites": [["Ti", "2a", 0, 0, 0], ["Ti", "8h", 0.3167, 0.3873, 0], ["Bi", "8h", 0.0637, 0.2818, 0]], "relaxed_in": "r²SCAN", "starting_structure": "a calculated one from the Alexandria database"}, "ground_state": {"method": "r²SCAN", "program": "our DFT code", "energy_above_hull_meV_per_atom": 0, "magnetic_order": "ferromagnetic"}, "run_times": {"this_property": ["Our DFT code, r²SCAN single point with Bader charges (9 atoms, 648 k-points, spin-polarised): 36 s on 16 vCPUs (AMD EPYC)."]}}